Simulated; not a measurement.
{"formula": "NdBi2O4I", "space_group": "P4/mmm", "property": "point defect", "of": {"defect": "Zr on Nd's site"}, "method": {"name": "HSE06 supercell at one k-point, with the atoms held where r²SCAN left them after a search in PBEsol, and corrected for its size", "program": "VASP 6.6.1, with our DFT code for the band gap and the permittivities, and pydefect 0.10.1 for the correction"}, "notes": ["Charges from +1 to −1 were calculated, in a supercell of 64 atoms whose images lie 11.3 Å apart. There, at one mean-value k-point, away from Γ, VASP relaxed nine defect structures with PBEsol, and then, with r²SCAN, the best at each charge that the defect held. A relaxation stops, often at its first step in the second functional, once it is predicted to gain under 4 meV more in the first or 8 meV in the second, and that gain is counted. One that runs out of steps may have up to 50 meV left. The size correction (after Kumagai and Oba) uses a static permittivity of 17 to 37 by axis.", "Only the nearest neighbours are listed, so longer bonds may be left out.", "A shallow level's depth isn't the hybrid's own, since the model takes its mass and permittivity from the study in r²SCAN.", "The remaining notes are on the crystal's structure and ground state.", "Nd is calculated as trivalent, with its 4f electrons held in the core, so their moment and levels are left out. Its PAW file is pslibrary's, regenerated with an added f projector that was set by agreement with VASP.", "The gap in r²SCAN is typically 20 to 30% too narrow, by our tests.", "With spin–orbit coupling a gap in r²SCAN is usually too narrow, so it needn't be nearer the real one than the gap without.", "The ground state's values with spin–orbit coupling are our DFT code's without it, plus the changes that VASP finds in r²SCAN, since our DFT code can't add it with our PAW files that hold 4f electrons in the core."], "caution": "Some of these results are doubtful; see the notes after them.", "values": {"host_band_gap_eV": 2.04, "stable_charges": [1, 0], "further_charges_may_be_stable": true, "transition_levels": [{"charges": "+1/0", "above_valence_band_eV": 2.04, "below_conduction_band_eV": 0.0, "kind": "shallow donor"}]}, "structure": {"cell": {"a": 3.978, "c": 9.744}, "sites": [["Nd", "1a", 0, 0, 0], ["Bi", "2h", 0.5, 0.5, 0.2587], ["O", "4i", 0, 0.5, 0.1499], ["I", "1b", 0, 0, 0.5]], "relaxed_in": "r²SCAN", "starting_structure": "a measured one from the Crystallography Open Database"}, "ground_state": {"method": "r²SCAN", "program": "our DFT code", "energy_above_hull_meV_per_atom": 0, "magnetic_order_without_4f_moments": "none"}, "notes_on_the_results": {"notes": ["VASP then ran HSE06 on two of the defect's structures and on the perfect cell, with the atoms held. Those are the states that were stable in r²SCAN or might become so, with any other spin that lay lowest in PBEsol but that neither of the two could hold, and the hybrid hasn't tested any other charge. The valence-band top is the perfect cell's highest level, moved by r²SCAN's step from its k-point to the true top, and the gap of 2.0 eV is HSE06's by our DFT code. These values leave out spin–orbit coupling, which narrows the ground state's gap by 0.34 eV. The 4f electrons of Nd are held in the core, so any band edge, level or trapping that they would bring is left out.", "As the Fermi level rises through the gap, the defect's charge goes from +1 to 0. (+1/0) is shallow: no deeper state of its electron was found, and a hydrogen-like model with a calculated band mass of 0.24 free-electron masses binds it by under 0.01 eV. No negative state was found to be stable in the gap.", "Counting from the valence-band top, the study from r²SCAN's energies, in the same gap, has (+1/0) shallow, under 0.01 eV from the conduction-band bottom by a hydrogen-like model.", "At a charge of +1, it has 8 O at 2.28 Å, where Nd had 8 O at 2.47 Å.", "In HSE06 some of the charge is in a band at a charge of 0, so that state is left out.", "Where Zr has a partly filled d or f shell, its levels are less sure, since its structures and spins come from semilocal functionals, and a hybrid too can misplace such a shell. At a charge of −1 the extra electrons spread widely from each of the search's usual starting structures that settled in PBEsol, whose conduction band lies too low. So three distorted starting structures were relaxed again at a k-point where that band lies 0.63 eV higher. None gave a settled structure with those electrons localised in the gap. A DX centre isn't ruled out.", "These further numbers aren't settled. A state at a charge of 0 isn't counted, since some of the charge is in a band. If it is counted, then by HSE06's own states, at +1 and 0, (+1/0) lies 0.52 eV inside the conduction band. The energy of so spread an electron depends on the cell. At its one k-point, the perfect crystal's lowest empty level lies 0.69 eV above the conduction-band bottom, and the electron gains up to 0.11 eV by exchange with itself.", "The remaining notes are on the crystal's structure and ground state.", "The ground state's band edges weren't searched for again with spin–orbit coupling, so its gap with that may be too wide."], "on_the_method": {"known_error": "Twenty donors' levels were 0.13 eV from measured ones on average, but the eight deeper than 0.1 eV were 0.3 off and the worst 1.2."}}, "run_times": {"this_property": ["Our DFT code, r²SCAN single point, 2 runs (8 atoms): 6 s (64 k-points) and 10 s (256 k-points) on 4 vCPUs (Intel Xeon).", "Our DFT code, HSE06 single point with band energies (8 atoms, 64 k-points, bands at 1 k-point): 30 s on 16 vCPUs (Intel Xeon).", "Our DFT code, r²SCAN single point with band energies (8 atoms, 150 k-points, bands at 4 k-points): 7 s on 4 vCPUs (Intel Xeon).", "Our DFT code, r²SCAN DFPT Γ-point phonons, permittivity and Born charges with their ground state (8 atoms, 100 k-points, 400-point k-mesh for the field's response in a reduced basis, 864-point k-mesh for the sum of the electric susceptibility): 2.0 min on 16 vCPUs (AMD EPYC).", "pydefect, finite-size charge corrections, 9 runs: 2 to 3 s each on 4 vCPUs, summing to 22 s.", "Its runs, timed or not, include those on the perfect crystal, and the semilocal search for the defect's structures."]}}